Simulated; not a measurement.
{"formula": "RbCeO(AsO4)", "space_group": "C2/c", "property": "refractive index and optical absorption", "method": {"name": "r²SCAN by independent particles, moved to HSE06's gap, without excitons, local fields, phonons or spin–orbit coupling", "program": "dft", "known_error": "In our tests on 54 crystals with direct gaps over 1.2 eV, it missed the refractive index measured below the gap by 3% on average, while Abbe numbers were about a quarter too high, and absorption near the edge was often only half the measured."}, "notes": ["Local fields, which are strong in a molecule or a molecular ion, would lower the index most along its bonds, and can halve the birefringence. r²SCAN misplaces the f levels of Ce, so the transitions from or to them are unreliable.", "The onsets share the error of HSE06's gap. In our three tests on gaps that end in an empty f level, HSE06 without spin–orbit coupling lay 0 to 1.1 eV above the measured optical gap.", "Coordinates of k are in the reciprocal axes of the conventional cell.", "The remaining notes are on the crystal's structure and ground state.", "The gap in r²SCAN is typically 20 to 30% too narrow, by our tests."], "caution": "Some of these results are doubtful; see the notes after them.", "values": {"refractive_index_at_long_wavelengths": 1.8, "electronic_permittivity": 3.25, "refractive_index_at_589_nm": 1.84, "refractive_index_at_589_nm_by_polarisation": {"nearly perpendicular to the bc plane": 1.76, "along b": 1.81, "at 3° from c": 1.95}, "birefringence_at_long_wavelengths": 0.173, "birefringence_at_589_nm": 0.189, "abbe_number": 27, "onset_of_direct_absorption_at_1_per_μm_eV": 4.36, "onset_above_band_gap_eV": 0.41, "onset_of_direct_absorption_at_10_per_μm_eV": 4.54, "direct_absorption_at_589_nm_per_μm": 0, "efficiency_of_an_ideal_solar_cell_0.5_μm_thick_by_direct_absorption_percent": 0.0}, "structure": {"cell": {"a": 7.494, "b": 10.059, "c": 7.986, "beta": 114.49}, "sites": [["Rb", "4e", 0, 0.3351, 0.25], ["Ce", "4a", 0, 0, 0], ["As", "4e", 0, 0.6876, 0.25], ["O", "4e", 0, 0.0617, 0.25], ["O", "8f", 0.0847, 0.2149, 0.625], ["O", "8f", 0.1808, 0.4125, 0.8933]], "relaxed_in": "r²SCAN", "starting_structure": "a calculated one from the Alexandria database"}, "ground_state": {"method": "r²SCAN", "program": "dft", "energy_above_hull_meV_per_atom": 16, "magnetic_order": "none"}, "notes_on_the_results": {"notes": ["Every transition is moved up by 1.69 eV, which makes the least direct gap 3.96 eV, as in HSE06. That is also its band gap, to within 0.02 eV.", "The transition across r²SCAN's least direct gap, at the zone-boundary point k = (0.5, 0.5, 0), is forbidden or nearly so: its Kane energy 2|p|²/m is under 0.01 eV. No transition at that point up to 3.0 eV higher has a mean Kane energy of 1 eV.", "Direct absorption that is under 1 per μm, but can still matter in a thick piece, begins at the least direct gap of 3.96 eV.", "The polarisations' onsets lie close together: their spread, from where one reaches 1 per μm to where all do, is 0.01 eV.", "Up to 11 eV, the mean ε₂, smoothed by 0.1 eV, has peaks of 2.0 at 4.9 eV, 2.6 at 5.8 eV, 2.1 at 6.6 eV and 3.2 at 9.4 eV.", "Spin–orbit coupling, which is left out, narrows the least direct gap by 0.11 eV, and may move the onsets by as much."]}, "run_times": {"this_property": ["HSE06 single point with band energies (16 atoms, 45 k-points, bands at 5 k-points): 2.3 min on 16 vCPUs (Intel Xeon).", "r²SCAN single point with independent-particle optics (16 atoms, 63 k-points, 146 bands, k·p interpolation between the k-points): 40 s on 4 vCPUs (AMD EPYC).", "r²SCAN single point with independent-particle optics (16 atoms, 63 k-points, 1 k-point for the optics, 49 empty bands): 18 s on 4 vCPUs (AMD EPYC).", "Together these used 41 vCPU-minutes."]}}